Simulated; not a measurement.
{"formula": "La2ZrRh4Ge3", "space_group": "P-4m2", "property": "optical response and colour of a metal", "method": {"name": "r²SCAN", "program": "dft", "known_error": "In our tests on 21 metals, its reflectance near 633 nm missed the measured one by 4 percentage points in the median, but by 19 to 28 in copper, TiN and AuAl₂, and in an earlier test by 38 in VN."}, "notes": ["The spectrum is that of independent particles, without local fields or spin–orbit coupling. The free electrons' damping isn't calculated, but taken as 0.1 eV. The transitions between bands are smeared by 0.1 eV, and their lifetimes, which would smooth peaks and dips, are left out.", "A reflectance is a flat surface's at normal incidence, and the colour is that of its mirror reflection in daylight. They and ε are means over polarisations. The film is free-standing and has that mean ε, and the sunlight is AM1.5G. The sphere is far smaller than the wavelength, and a value for a range is a mean over photon energy. The dip is the lowest clear local minimum from 390 to 750 nm, and its place is only rough.", "r²SCAN misplaces the f levels of La, so the transitions from or to them are unreliable.", "The lowest plasmon is taken as the first energy at which ε₁ rises through zero with an ε₂ under 2, or under 5 if that zero is sharp. The strongest peak of energy loss can lie far higher. Over 8 eV ε₁ often grazes zero, so the plasmon can be many eV wide, and another zero could have counted. Its energy hasn't been tested against measurement."], "values": {"unscreened_plasma_energy_of_free_electrons_eV": 3.07, "least_unscreened_plasma_energy_over_polarisations_eV": 2.32, "polarisation_of_plasmon_and_onset": "across c", "lowest_plasmon_eV": 14.69, "interband_onset_eV": null, "reflectance_percent": {"450 nm": 43, "550 nm": 48, "633 nm": 47, "650 nm": 46}, "permittivity_at_633_nm": {"ε1": 7.2, "ε2": 17}, "dip_in_reflectance": {"wavelength_nm": 460, "reflectance_percent": 43}, "interband_ε2": {"0.5 eV": 38, "0.75 eV": 42, "1 eV": 31, "1.25 eV": 25, "1.5 eV": 17, "2 eV": 17, "3 eV": 17, "5 eV": 9.0}, "colour_CIELAB": {"L*": 74, "a*": 0, "b*": 3, "C*": 3}, "sunlight_absorbed_by_an_opaque_piece_percent": 49, "daylight_through_a_10_nm_film_percent": 26, "width_of_hyperbolic_range_eV": 0.0, "absorption_of_a_small_sphere_in_water_um2_per_um3": {"400 to 700 nm": 13, "700 to 1350 nm": 6.4}, "mean_interband_ε2_from_800_to_2500_nm": 31}, "structure": {"cell": {"a": 4.203, "c": 10.912}, "sites": [["La", "2g", 0, 0.5, 0.2631], ["Zr", "1a", 0, 0, 0], ["Rh", "1c", 0.5, 0.5, 0.5], ["Rh", "1d", 0, 0, 0.5], ["Rh", "2g", 0, 0.5, 0.8524], ["Ge", "1b", 0.5, 0.5, 0], ["Ge", "2g", 0, 0.5, 0.6216]], "relaxed_in": "r²SCAN", "starting_structure": "a calculated one from the Alexandria database"}, "ground_state": {"method": "r²SCAN", "program": "dft", "energy_above_hull_meV_per_atom": 9, "magnetic_order": "none"}, "notes_on_the_results": {"notes": ["The free electrons' plasma energy is 3.07 eV (3.4 across c and 2.3 along c). The plasmon is given for light polarised across c, where the crystal conducts best. That polarisation's ε₁ first rises through zero at 0.61 eV, but with an ε₂ of 37 that is too damped to count as a plasmon. The lowest zero that is sharp, or has little loss, is the plasmon at 14.69 eV.", "For light polarised across c, the ε₂ of the transitions between bands is already over 1 at 0.3 eV, the lowest energy that is looked at, so no onset is given. A clear window, in which it stays under 1 just above the plasmon, is looked for only where the plasmon lies under 5 eV.", "The absorption of a small sphere of it in water has no strong, clear peak between 0.5 and 5 eV, but rises to 55 μm² per μm³ by 5 eV. The sphere's plasmon needs ε₁ near −3.5 and a small ε₂.", "From 1.22 eV to 1.70 eV, ε₁ is negative for one polarisation and positive for another, and that is the widest of several such stretches. But to count as hyperbolic it has to be larger in size than ε₂ in both, and no such range is 0.05 eV wide. Within that stretch it comes nearest at 1.52 eV, where ε is 4.6 + 14i across c and −6.2 + 20i along c."]}, "run_times": {"this_property": ["r²SCAN single point with independent-particle optics (10 atoms, 300 k-points, 75-point k-mesh for the optics, 179 bands, k·p interpolation between the k-points): 2.1 min on 4 vCPUs (AMD EPYC)."]}}